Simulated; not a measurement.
{"formula": "MgPdIn4", "space_group": "I4/mcm", "property": "optical response and colour of a metal", "method": {"name": "r²SCAN", "program": "dft", "known_error": "In our tests on 21 metals, its reflectance near 633 nm missed the measured one by 4 percentage points in the median, but by 19 to 28 in copper, TiN and AuAl₂, and in an earlier test by 38 in VN."}, "notes": ["The spectrum is that of independent particles, without local fields or spin–orbit coupling. The free electrons' damping isn't calculated, but taken as 0.1 eV. The transitions between bands are smeared by 0.1 eV, and their lifetimes, which would smooth peaks and dips, are left out.", "A reflectance is a flat surface's at normal incidence, and the colour is that of its mirror reflection in daylight. They and ε are means over polarisations. The film is free-standing and has that mean ε, and the sunlight is AM1.5G. The sphere is far smaller than the wavelength, and a value for a range is a mean over photon energy. The dip is the lowest clear local minimum from 390 to 750 nm, and its place is only rough.", "The lowest plasmon is taken as the first energy at which ε₁ rises through zero with an ε₂ under 2, or under 5 if that zero is sharp. The strongest peak of energy loss can lie far higher. Over 8 eV ε₁ often grazes zero, so the plasmon can be many eV wide, and another zero could have counted. Its energy hasn't been tested against measurement."], "caution": "The crystal's structure or ground state is in some doubt; see the notes after the results.", "structure": {"cell": {"a": 6.951, "c": 11.049}, "sites": [["Mg", "4c", 0, 0, 0], ["Pd", "4a", 0, 0, 0.25], ["In", "16l", 0.1549, 0.6549, 0.1402]], "relaxed_in": "r²SCAN", "starting_structure": "a calculated one from the Alexandria database"}, "values": {"unscreened_plasma_energy_of_free_electrons_eV": 5.44, "least_unscreened_plasma_energy_over_polarisations_eV": 4.54, "polarisation_of_plasmon_and_onset": "along c", "lowest_plasmon_eV": 11.8, "interband_onset_eV": null, "reflectance_percent": {"450 nm": 73, "550 nm": 73, "633 nm": 71, "650 nm": 70}, "permittivity_at_633_nm": {"ε1": -15, "ε2": 29}, "dip_in_reflectance": {"wavelength_nm": 700, "reflectance_percent": 69}, "interband_ε2": {"0.5 eV": 122, "0.75 eV": 61, "1 eV": 46, "1.25 eV": 35, "1.5 eV": 35, "2 eV": 28, "3 eV": 11, "5 eV": 3.5}, "plasmonic_quality_−ε1/ε2_at_633_nm": 0.52, "colour_CIELAB": {"L*": 88, "a*": -1, "b*": 0, "C*": 1}, "sunlight_absorbed_by_an_opaque_piece_percent": 26, "daylight_through_a_10_nm_film_percent": 15, "width_of_hyperbolic_range_eV": 0.0, "absorption_of_a_small_sphere_in_water_um2_per_um3": {"400 to 700 nm": 10, "700 to 1350 nm": 3.3}, "mean_interband_ε2_from_800_to_2500_nm": 54}, "ground_state": {"method": "r²SCAN", "program": "dft", "energy_above_hull_meV_per_atom": 0, "magnetic_order": "none"}, "notes_on_the_results": {"notes": ["The free electrons' plasma energy is 5.44 eV (4.5 across c and 6.9 along c). The plasmon is given for light polarised along c, where the crystal conducts best. With the transitions between bands, the lowest plasmon lies at 11.80 eV, where that polarisation's ε₁ rises through zero and ε₂, with the free electrons' part, is 0.49.", "For light polarised along c, the ε₂ of the transitions between bands is already over 1 at 0.3 eV, the lowest energy that is looked at, so no onset is given. A clear window, in which it stays under 1 just above the plasmon, is looked for only where the plasmon lies under 5 eV.", "At 633 nm, by axis, ε is −10 + 32i across c and −26 + 24i along c. Depending on the polarisation, it reflects 67% across c and 79% along c, a contrast of 11 points by the unrounded values.", "The absorption of a small sphere of it in water has no strong, clear peak between 0.5 and 5 eV, but rises to 130 μm² per μm³ by 5 eV. The sphere's plasmon needs ε₁ near −3.5 and a small ε₂.", "The remaining notes are on the crystal's structure and ground state.", "Learned potentials relaxed some other structures of this formula and put them higher, and DFT didn't calculate them, so one may still be lower."]}, "run_times": {"this_property": ["r²SCAN single point with independent-particle optics (12 atoms, 245 k-points, 167 bands, k·p interpolation between the k-points): 2.2 min on 4 vCPUs (AMD EPYC)."]}}